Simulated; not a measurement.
{"formula": "Sr2YbMoO6", "space_group": "P2_1/c", "property": "a calculation that gave no result", "of": {"calculation": "a core-hole calculation", "settings": {"element": "O", "functional": "r2scan+u"}}, "method": {"name": "a core-hole calculation in r²SCAN+U, for the crystal as relaxed in r²SCAN+U (U = 2.7 eV on Mo)", "program": "dft"}, "notes": ["The remaining notes are on the crystal's structure and ground state.", "r²SCAN binds trivalent Yb too weakly, by about 0.6 eV for each Yb atom beyond its usual error, and divalent YbCl₂ by 0.4, in our tests against measurement. It also puts Yb's filled 4f levels too high, which narrows the gap of a compound of divalent Yb or closes it.", "Beside the open 4f shell of trivalent Ce, Eu or Yb, the gap in r²SCAN+U usually opens at the 4f levels, and was 4 to 8 times too narrow in our tests on five oxides.", "r²SCAN+U can choose the wrong magnetic order, or give one to a crystal that really has none."], "caution": "The crystal's structure or ground state is in some doubt; see the notes after the results.", "structure": {"cell": {"a": 5.761, "b": 5.788, "c": 9.974, "beta": 124.74}, "sites": [["Sr", "4e", 0.2569, 0.0343, 0.752], ["Yb", "2a", 0, 0, 0], ["Mo", "2d", 0.5, 0, 0.5], ["O", "4e", 0.1894, 0.0174, 0.2632], ["O", "4e", 0.2681, 0.694, 0.0354], ["O", "4e", 0.3421, 0.2229, 0.0401]], "relaxed_in": "r²SCAN+U (U = 2.7 eV on Mo)", "starting_structure": "a calculated one from the Open Quantum Materials Database"}, "ground_state": {"method": "r²SCAN+U", "program": "dft", "energy_above_hull_meV_per_atom": 0, "magnetic_order": "ferrimagnetic"}, "notes_on_the_results": {"notes": ["The DFT code gave no binding energy, since with the hole the supercell's moments or occupations changed by more than it allows for a hole.", "The remaining notes are on the crystal's structure and ground state.", "A further run with spin–orbit coupling ended with markedly other moments than the ground state's, which may or may not be the coupling's doing."]}, "run_times": {"this_calculation": ["r²SCAN+U single point (20 atoms, 36 k-points, spin-polarised): 4.0 min on 4 vCPUs (AMD EPYC).", "PBEsol+U DFPT permittivity and Born charges with their ground state, with its SCF unconverged (20 atoms, 108 k-points, spin-polarised): 2.0 min on 16 vCPUs (AMD EPYC).", "PBEsol+U DFPT permittivity and Born charges with their ground state (20 atoms, 108 k-points, 144-point k-mesh for the field's response in a reduced basis, spin-polarised): 12 min on 16 vCPUs (AMD EPYC).", "pydefect, image-charge correction: 2 s on 4 vCPUs (AMD EPYC).", "r²SCAN+U ΔSCF core-level binding energy from a ground state and a core-hole run, with its final state rejected (80 atoms, 9 k-points, spin-polarised): 73 min on 16 vCPUs (Intel Xeon).", "Together these used 24 vCPU-hours."]}}